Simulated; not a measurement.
{"formula": "RbAmS4", "space_group": "P4/nbm", "property": "band gap", "method": {"name": "HSE06, without phonons or spin–orbit coupling", "program": "our DFT code", "known_error": "We have no test on such magnets, and in our tests on four magnetic dioxides of actinides HSE06 missed the measured gap by 0.3 eV on average."}, "notes": ["The least direct gap is taken within one spin.", "With americium this gap may depend on the code: in our one test, of its diiodide, VASP's was 0.4 eV narrower than our DFT code's.", "HSE06's band edges were sought on its k-mesh, at points where the ground state's bands lie at or near their edges, and where its own levels pointed to a narrower gap. So a place that symmetry doesn't fix is usually taken from those bands, and is only rough.", "HSE06 with spin–orbit coupling isn't set up here for magnets.", "Spin–orbit coupling, which is left out, splits a partly filled f shell, and may change this gap markedly.", "Coordinates of k are in the reciprocal axes of the conventional cell.", "The remaining notes are on the crystal's structure and ground state.", "Nearly all the compounds of Am from which the hull is built are copies of like elements' compounds, so a missing competing phase is likelier than usual.", "A partly filled 5f shell has several states in r²SCAN, and a calculation can end in one that is up to 0.1 eV per atom above the lowest, with another gap and another ranking of the magnetic orders. In our tests against measurement, r²SCAN bound trivalent americium too weakly, by about 0.8 eV for each Am atom, and tetravalent by 0.4. So it can make americium divalent where it really isn't.", "The ground state's moments on americium are the spins alone, without the orbital moments that spin–orbit coupling brings. In trivalent americium, the usual kind, the orbital moment cancels the spin, so americium may really have no moment.", "r²SCAN puts the filled 5f levels of americium too high and the empty ones too low, which can close a gap, and then makes its magnetic order unreliable.", "The ground state's two gaps alone don't show whether spin–orbit coupling has inverted the bands.", "r²SCAN+rVV10 can give a metal moments that are too large, or that the real one lacks, and can choose the wrong order."], "caution": "The crystal's structure or ground state is in some doubt; see the notes after the results.", "structure": {"origin_choice": 2, "cell": {"a": 5.97, "c": 8.266}, "sites": [["Rb", "2a", 0.25, 0.25, 0], ["Am", "2b", 0.25, 0.25, 0.5], ["S", "8m", 0.1261, 0.8739, 0.2971]], "relaxed_in": "r²SCAN+rVV10", "starting_structure": "a guess, made by putting other elements into another crystal's structure, with its cell estimated from like compounds, by learned potentials and a fit to DFT's volumes"}, "values": {"band_gap_eV": 1.31, "gap_type": "between opposite spins", "valence_top_at": "Γ", "conduction_bottom_at": "near k = (0.25, 0, 0.5)", "least_direct_gap_eV": 1.48, "least_direct_gap_at": "near k = (0.25, 0.25, 0)", "band_gap_with_spin_orbit_eV": null}, "ground_state": {"method": "r²SCAN+rVV10", "program": "our DFT code", "energy_above_hull_meV_per_atom": 2, "band_gap_eV": 0.0, "band_gap_with_spin_orbit_eV": 0.11, "magnetic_order": "ferromagnetic", "kind_of_order_is_decided_in_this_method": false}, "notes_on_the_results": {"notes": ["The valence top is in the minority spin, and the conduction bottom in the other.", "The structure was relaxed as a metal's, since r²SCAN+rVV10 leaves it no gap.", "The remaining notes are on the crystal's structure and ground state.", "The magnetic order is undecided, since the lowest states are too close to rank with confidence."]}, "run_times": {"this_property": ["Our DFT code, HSE06 single point with band energies (12 atoms, 64 k-points, bands at 6 k-points, spin-polarised): 13 min on 16 vCPUs (Intel Xeon).", "Our DFT code, HSE06 single point with band energies (12 atoms, 64 k-points, bands at 6 k-points, spin-polarised): 3.8 min on 32 vCPUs (Intel Xeon).", "Our DFT code, PBEsol+U single point, 2 runs (12 atoms, 8 k-points, spin-polarised): 8 to 59 s each on 4 vCPUs (Intel Xeon).", "Our DFT code, PBEsol+U search for the lowest filling of the orbitals (12 atoms, 8 k-points, spin-polarised, light settings): 78 s on 4 vCPUs (Intel Xeon).", "Together these used 5.7 vCPU-hours."]}}